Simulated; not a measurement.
{"formula": "Cs6OCl4", "space_group": "R-3c", "property": "refractive index and optical absorption", "method": {"name": "r²SCAN+rVV10 by independent particles, moved to HSE06's gap, without excitons, local fields, phonons or spin–orbit coupling", "program": "dft", "known_error": "In our tests on 54 crystals with direct gaps over 1.2 eV, it missed the refractive index measured below the gap by 3% on average, while Abbe numbers were about a quarter too high, and absorption near the edge was often only half the measured."}, "notes": ["The onsets share the error of HSE06's gap. In our tests on 150 semiconductors to which it gave 1 to 4 eV, HSE06 missed the measured gap by 0.3 eV on average, and was up to about 1 eV too narrow in ionic ones.", "The remaining notes are on the crystal's structure and ground state.", "The gap in r²SCAN+rVV10 is typically 20 to 30% too narrow, by our tests."], "values": {"refractive_index_at_long_wavelengths": 1.67, "electronic_permittivity": 2.77, "refractive_index_at_589_nm": 1.69, "refractive_index_at_589_nm_by_polarisation": {"across c": 1.7, "along c": 1.69}, "birefringence_at_long_wavelengths": 0.004, "birefringence_at_589_nm": 0.005, "abbe_number": 30, "onset_of_direct_absorption_at_1_per_μm_eV": 3.63, "onset_above_band_gap_eV": 0.27, "onset_of_direct_absorption_at_10_per_μm_eV": 4.31, "direct_absorption_at_589_nm_per_μm": 0, "efficiency_of_an_ideal_solar_cell_0.5_μm_thick_by_direct_absorption_percent": 1.0}, "structure": {"cell": {"a": 13.091, "c": 16.623}, "sites": [["Cs", "36f", 0.0334, 0.1907, 0.4008], ["O", "6b", 0, 0, 0], ["Cl", "6a", 0, 0, 0.25], ["Cl", "18e", 0.3834, 0, 0.25]], "relaxed_in": "r²SCAN+rVV10", "starting_structure": "a measured one from the Crystallography Open Database"}, "ground_state": {"method": "r²SCAN+rVV10", "program": "dft", "energy_above_hull_meV_per_atom": 7, "magnetic_order": "none"}, "notes_on_the_results": {"notes": ["Every transition is moved up by 0.86 eV, which makes the least direct gap 3.36 eV, as in HSE06. That is also its band gap.", "The transition across r²SCAN+rVV10's least direct gap, at Γ, is weak: its Kane energy 2|p|²/m is 0.19 eV, as a mean over polarisations (0.07 across c and 0.45 along c). That is summed over the 3 transitions within about 0.03 eV of the lowest. The first transition at that point whose mean Kane energy is 1 eV or more lies 2.23 eV higher.", "Some polarisation reaches 1 per μm at 3.59 eV, and at 3.84 eV all of them do, a spread of 0.25 eV. By axis, it is first reached at 3.59 eV across c and 3.84 eV along c.", "Up to 10 eV, the mean ε₂, smoothed, has peaks of 0.64 at 4.3 eV, 0.76 at 5.9 eV and 3.1 at 8.4 eV."]}, "run_times": {"this_property": ["HSE06 single point with band energies (22 atoms, 3×3×3 k-mesh, bands at 4 k-points): 29 s on 32 vCPUs (AMD EPYC).", "r²SCAN+rVV10 single point with independent-particle optics, 2 runs (22 atoms, 3×3×3 k-mesh): 82 s (1 k-point for the optics, 46 empty bands) and 11 min (138 empty bands) on 4 vCPUs.", "Together these used 66 vCPU-minutes."]}}